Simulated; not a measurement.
{"formula": "TlTcHBr6", "space_group": "P1", "property": "relaxed structure and formation energy", "method": {"name": "r²SCAN+rVV10", "program": "our DFT code"}, "notes": ["The values with spin–orbit coupling rest on a further run, with no atom moved and the spins started along c. All the others leave it out. In our tests on six compounds, our DFT code and VASP differed by 0.01 eV per atom on average in the coupling's effect on the formation energy.", "The hull is built from a list of measured and predicted phases of these elements, in the same method. Most of those were relaxed by a learned potential and then loosely by DFT, which in a few left the potential's cell as it was.", "In our tests the cohesive energies of 22 transition metals missed by 0.4 eV per atom on average, and a compound carries its elements' errors in proportion.", "Without spin–orbit coupling, which lowers free atoms of Tl, Pb, Bi and Po, the cohesive energy is too high.", "The density takes Tc's mass number as 98.", "A label such as Br1 counts that element's sites, in the structure's order.", "Our list of phases has no other structure of this formula, so none was compared.", "Technetium has no stable isotope, so this crystal is radioactive.", "Its gap is called direct or indirect in the zone of the magnetic cell, which is twice as large as the crystal's primitive cell and folds its bands.", "Without a U, the gap in r²SCAN+rVV10 of a compound with moments on an open d shell can be several times too narrow.", "r²SCAN+rVV10 can choose the wrong magnetic order, or give one to a crystal that really has none."], "caution": "Some of these results are doubtful; see the notes after them.", "values": {"formation_energy_eV_per_atom": -0.571, "energy_above_hull_meV_per_atom": 52, "cohesive_energy_eV_per_atom": 2.82, "band_gap_eV": 1.47, "gap_is_direct": true, "least_direct_gap_eV": 1.47, "density_g_per_cm3": 4.87, "volume_Å3_per_atom": 29.66, "magnetic_order": "antiferromagnetic", "kind_of_order_is_decided_in_this_method": true, "net_moment_μB_per_formula_unit": 0.0, "formation_energy_with_spin_orbit_eV_per_atom": -0.549, "band_gap_with_spin_orbit_eV": 1.39, "dimensions_of_bonding": 3, "is_polar": true, "nearest_neighbours_Å": {"H–Br": 1.63, "Tc–Br": 2.49, "Tl–Br": 3.16}, "neighbours": {"Tl": "8 Br at 3.16 to 3.73 Å [1 more Br at 4.06 Å]", "Tc": "6 Br at 2.49 to 2.59 Å [TcBr₆ octahedron, angles 86 to 93°]", "H": "2 Br at 1.63 and 1.79 Å (180° apart)", "Br1 and Br4": "1 Tc at 2.49 to 2.50 Å and 1 Tl at 3.16 to 3.20 Å (Tc–Br–Tl 95 to 96°)", "Br2 and Br5": "1 H at 1.63 to 1.79 Å, 1 Tc at 2.52 to 2.59 Å and 1 Tl at 3.41 to 3.52 Å (Tc–Br–Tl 91 to 96°)", "Br3 and Br6": "1 Tc at 2.50 Å and 2 Tl at 3.43 to 3.73 Å"}, "lowest_mixture_of_other_formulas": [{"formula": "Tl2TcBr6", "space_group": "Fm-3m", "share_of_atoms": 0.5, "formation_energy_eV_per_atom": -0.815, "structure_is_from": "OQMD"}, {"formula": "TcBr4", "space_group": "Pbca", "share_of_atoms": 0.278, "formation_energy_eV_per_atom": -0.566, "structure_is_from": "the Materials Project"}, {"formula": "HBr", "space_group": "Cmc2_1", "share_of_atoms": 0.222, "formation_energy_eV_per_atom": -0.264, "structure_is_from": "the Materials Project"}], "energy_above_that_mixture_meV_per_atom": 52}, "structure": {"cell": {"a": 6.481, "b": 7.111, "c": 7.404, "alpha": 60.73, "beta": 78.55, "gamma": 63.76}, "sites": [["Tl", "1a", 0, 0, 0], ["Tc", "1a", 0.1886, 0.215, 0.3736], ["H", "1a", 0.6971, 0.1975, 0.3914], ["Br", "1a", 0.4169, 0.8952, 0.6993], ["Br", "1a", 0.4272, 0.4437, 0.2978], ["Br", "1a", 0.4526, 1.002, 0.1754], ["Br", "1a", 0.9077, 0.4376, 0.5564], ["Br", "1a", 0.9424, 0.9735, 0.4783], ["Br", "1a", 0.9561, 0.5153, 0.0457]], "relaxed_in": "r²SCAN+rVV10", "before_relaxation": {"source": "a calculated one from the Alexandria database", "space_group": "P1", "cell": {"a": 6.667, "b": 7.37, "c": 7.795, "alpha": 63.06, "beta": 79.64, "gamma": 65.51}, "sites": [["Tl", "1a", 0, 0, 0], ["Tc", "1a", 0.1604, 0.161, 0.3986], ["H", "1a", 0.6573, 0.1612, 0.4039], ["Br", "1a", 0.3723, 0.8699, 0.7036], ["Br", "1a", 0.4099, 0.3745, 0.3289], ["Br", "1a", 0.4166, 0.9453, 0.217], ["Br", "1a", 0.8997, 0.3822, 0.5715], ["Br", "1a", 0.9081, 0.9441, 0.4796], ["Br", "1a", 0.951, 0.4425, 0.09]]}}, "notes_on_the_results": {"notes": ["DFT reaches this structure both by itself and after a learned potential has taken the relaxation's first steps. No distortion of lower symmetry was looked for, except any that an order of spins or orbitals brings, so the crystal may be unstable against one.", "The crystal's relaxation moved far from the starting structure.", "Through its 8 Br, Tl shares a face with 1 Tc, edges with 2 Tc, and corners with 4 Tl and 1 Tc. Through its 6 Br, Tc shares a face with 1 Tl, edges with 2 Tl, and a corner with 1 Tl.", "The crystal's strongest bonds, judged by their lengths, formed layers before its relaxation, and now form a three-dimensional network. A bond that joins them, Tl–Br, has shortened from 3.99 to 3.43 Å.", "The formation energy is relative to hcp Tl, hcp Tc, H₂ molecules and solid Br₂."], "on_the_method": {"known_error": "On compounds with a large volume per atom in our tests, it missed measured formation enthalpies by 0.06 eV per atom and volumes by 1.7% on average. Its competing phases and elements may have used any of our builds. Put on one zero, their energies agreed within 0.13 meV per atom in nine of ten, but about one magnetic run in fifty ended in another state."}}, "run_times": {"relaxation_and_ground_state": ["The learned potential PET-MAD, first guess at the structure, which DFT may not use (9 atoms): 15 s on 4 vCPUs (Intel Xeon).", "Our DFT code, r²SCAN+rVV10 single point, 19 runs (spin-polarised): from 6 s (9 atoms, 36 k-points) to 55 s (18 atoms, 60 k-points, light settings) on 16 vCPUs, summing to 4.8 min.", "Our DFT code, r²SCAN+rVV10 single point (9 atoms, 48 k-points, light settings): 20 s on 4 vCPUs (Intel Xeon).", "Our DFT code, r²SCAN+rVV10 relaxation, 7 runs (spin-polarised): from 7 s (9 atoms, 3×3×3 k-mesh, 2 steps) to 66 s (18 atoms, 90 k-points, 7 steps) on 16 vCPUs (Intel Xeon), summing to 3.4 min.", "Our DFT code, r²SCAN+rVV10 single point with band energies, 4 runs (18 atoms, spin-polarised): from 12 s (12 k-points, bands at 14 k-points) to 1.7 min (90 k-points, bands at 108 k-points) on 16 vCPUs (Intel Xeon), summing to 4.9 min.", "Our DFT code, r²SCAN+rVV10+SOC single point with band energies (18 atoms, 12 k-points, bands at 14 k-points): 48 s on 16 vCPUs (Intel Xeon).", "Together these used 3.8 vCPU-hours."]}}